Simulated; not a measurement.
{"formula": "In(SeO3)F", "space_group": "P-1", "property": "elastic stiffness", "method": {"name": "r²SCAN, from the stresses under strains of about 1% with the atoms relaxed, at 0 K", "program": "dft", "known_error": "In our tests of r²SCAN on semiconductors and insulators without moments, the bulk modulus was typically 6% from the measured one (167 crystals), and the shear modulus 4%, mostly too high (57)."}, "notes": ["The constants are the independent ones, in Voigt's notation, with x along a and y in the plane of a and b.", "The first three moduli are a polycrystal's, as Hill's means of Reuss's and Voigt's bounds, and they give the sound speeds and the Debye temperature. The hydrostatic bulk modulus is a single crystal's, in the limit of zero pressure. The minimum conductivity is Cahill's estimate of what vibrations alone would carry in the same solid fully disordered, at high temperature, and isn't the crystal's.", "An elastically stable crystal can still have unstable vibrations.", "The remaining notes are on the crystal's structure and ground state.", "The gap in r²SCAN is typically 20 to 30% too narrow, by our tests."], "caution": "Some of these results are doubtful; see the notes after them.", "values": {"bulk_modulus_GPa": 47.9, "shear_modulus_GPa": 32.3, "young_modulus_GPa": 79.1, "poisson_ratio": 0.23, "elastically_stable": true, "elastic_constants_GPa": {"C11": 155, "C12": -0.8, "C13": 12.9, "C22": 99.6, "C23": 22.4, "C33": 127, "C44": 27.7, "C55": 22.5, "C66": 21.0, "C14": 4.1, "C15": -2.3, "C16": 4.7, "C24": -0.4, "C25": 0.0, "C26": -1.4, "C34": -15.3, "C35": -17.2, "C36": 10.3, "C45": 2.3, "C46": -2.0, "C56": 2.3}, "density_g_per_cm3": 5.04, "hydrostatic_bulk_modulus_GPa": 45.9, "bulk_modulus_bounds_GPa": [45.9, 50.0], "shear_modulus_bounds_GPa": [27.2, 37.4], "universal_anisotropy_index": 2.0, "bulk_over_shear_modulus": 1.48, "young_moduli_along_x_y_z_GPa": [151, 94.2, 95.3], "linear_compressibilities_along_x_y_z_per_TPa": [6.08, 8.38, 7.34], "longitudinal_sound_speed_km_per_s": 4.25, "transverse_sound_speed_km_per_s": 2.53, "mean_sound_speed_km_per_s": 2.8, "debye_temperature_K": 343, "minimum_lattice_thermal_conductivity_W_per_m_K": 0.88}, "structure": {"cell": {"a": 4.195, "b": 6.478, "c": 6.551, "alpha": 100.99, "beta": 100.52, "gamma": 90.28}, "sites": [["In", "2i", 0.0713, 0.1767, 0.2428], ["Se", "2i", 0.2013, 0.3326, 0.7885], ["O", "2i", 0.0172, 0.8438, 0.108], ["O", "2i", 0.1057, 0.5113, 0.2806], ["O", "2i", 0.2349, 0.1703, 0.5622], ["F", "2i", 0.4359, 0.8059, 0.7904]], "relaxed_in": "r²SCAN", "starting_structure": "a calculated one from the Open Quantum Materials Database"}, "ground_state": {"method": "r²SCAN", "program": "dft", "energy_above_hull_meV_per_atom": 0, "magnetic_order": "none"}, "notes_on_the_results": {"notes": ["The crystal is so anisotropic that its polycrystal's shear modulus, and what follows from that, is only a rough guide."]}, "run_times": {"this_property": ["r²SCAN relaxation in a fixed cell for the elastic constants, 13 runs (12 atoms, 112 k-points): from 12 s (3 steps) to 18 s (6 steps) on 16 vCPUs, summing to 3.3 min."]}}